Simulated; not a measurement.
{"formula": "LaAg2Zn5", "space_group": "Immm", "property": "Bader charges", "method": {"name": "r²SCAN, with Bader's analysis of the density", "program": "our DFT code", "known_error": "In our tests on over 100 crystals, our DFT code's and VASP's mean charges of an element differed by 0.01 e in the median, and by about 0.3 e at most, in perchlorates, where our DFT code's match a calculation with all the electrons."}, "notes": ["A Bader charge is not an oxidation state: in a salt it's usually smaller, and in an alloy it also counts how the atoms share the space.", "Our own script averages the atoms' charges, and gives any maximum of the density on a bond between two like atoms of a non-metal or metalloid to those atoms.", "Electrons between the atoms, as in an electride, count as an atom's unless the density has a maximum there."], "structure": {"cell": {"a": 4.137, "b": 7.104, "c": 10.225}, "sites": [["La", "2a", 0, 0, 0], ["Ag", "4j", 0.5, 0, 0.2512], ["Zn", "2d", 0.5, 0, 0.5], ["Zn", "8l", 0, 0.1828, 0.3706]], "relaxed_in": "r²SCAN", "starting_structure": "a calculated one from the Alexandria database"}, "values": {"mean_charges_e": {"La": 1.54, "Ag": -0.66, "Zn": -0.05}, "mean_basin_volumes_Å3": {"La": 23.5, "Ag": 21.8, "Zn": 16.6}}, "ground_state": {"method": "r²SCAN", "program": "our DFT code", "energy_above_hull_meV_per_atom": 88, "magnetic_order": "none"}, "run_times": {"this_property": ["Our DFT code, r²SCAN single point with Bader charges (8 atoms, 576 k-points): 46 s on 4 vCPUs (Intel Xeon)."]}}